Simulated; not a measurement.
{"film": "amorphous Ga–Zn oxide (Ga:Zn = 1:1)", "defect": "an added water molecule", "series": "Water molecules in amorphous Ga–Zn oxide (Ga:Zn = 1:1), from site to site", "method": "Plane-wave PAW DFT in our DFT code, at the one k-point (¼, ¼, ¼) and at the film's own fixed lattice. r²SCAN found the structures, with the middle of a smooth cutoff at 330 eV in the searches and then at 540 eV. HSE06, DD-PBE0 and HISS are single points at those structures, at 510 eV. DD-PBE0 has 1/ε∞ = 0.306 of exact exchange, by the film's calculated ε∞, and HISS is a double range-separated hybrid. An even number of electrons was relaxed without spin, and then tested for a lower magnetic state in r²SCAN, but not in the hybrids. \"HSE06, relaxed\" is no single point, but has each structure converged again in HSE06. At each charge DFT relaxed starting structures about the site. Where a first round of those gave a form of the wanted sort, with an even number of electrons, a learned potential proposed more. The lowest form of that sort was taken, which needn't be the lowest in the cell. Where hops were searched, it then settled, step by step, into any lower minimum that it reaches with its charge kept, either over less than 0.2 eV or, if that minimum is no hop away, by a way no higher than its lowest hop. The film wasn't annealed about it. Only the neutral molecule was searched, whole or split into two hydroxyls. For those, each H in turn was also tried on every O within 6 Å of the chosen one, so they needn't be neighbours. The first starts lay within about 3.5 Å of the chosen O, and were followed wherever they relaxed to. No dispersion correction was added, which would lower a molecule's energy in the film. Its turning and rattling are treated as harmonic vibrations, which is crude in a wide void. A formation energy counts from the free molecule at rest. The edges are from a 2×2×2 mesh through Γ. Electrons that spread over more than a quarter of the atoms are the band's, and give no value. Atoms' charges and spins, lengths and harmonic wavenumbers are r²SCAN's, the last with all but the defect's own atoms held. A free energy adds the ideal gases, those atoms' modes and an O₂'s spin states, less the chosen O's three modes for each O of the film that those atoms include or replace, and no other change in the film's vibrations or edges. To see whether the glass itself had relaxed, each of r²SCAN's forms was undone and relaxed, which can miss a gain. A form one hop away wasn't, and may include one. It's the end of a hop that was recorded, and others may end lower. In, Ga and Zn count as bonded to O, F or N within 2.65, 2.35 and 2.5 Å, and to Cl within 0.35 more. Two anions are bonded within 2.1 Å, or 2.3 with Cl. A metal's count of O leaves out an added O₂. Its bond to O is broken or made if it passes that length by 0.15 Å on both sides. Coordinates are in Å from the middle of the defect's anions, or from the O that has most of a lone hole, as are a form's distances to the chosen site and to other forms. The film's change leaves out any atom that is added or taken out, with its bonds.", "film's_making": "The film is modelled by 8 cubic, periodic and stoichiometric cells of 162 atoms, with no surface and no hydrogen of their own. A learned potential cooled each from a melt, at 10 K/ps from 1,900 to 700 K, at no pressure. r²SCAN relaxed the cells to zero pressure, though a cube keeps a shear stress of about 1 GPa, and aged them: it put a vacancy (neutral, and +2) or a proton at each O, or a hydride beside each metal atom, relaxed, undid that and relaxed again, and kept any form that was over 0.04 eV lower with no O–O or metal–metal bond. A wider search can still find lower ones. A sputtered or ALD film isn't made so, and its structure may differ.", "known_errors": "At 30 sites of ten such defects in three compositions, r²SCAN's search was repeated with up to twice the starts and other random shakes. Of their 55 forms, 51 kept their energy within 0.05 eV. The other four differed by 0.3 to 0.5 eV (20 to 35% of r²SCAN's mean gap), two each way, so a search can miss a lower form. In cells four times as large, relaxed again in r²SCAN at the lower cutoff and with no new search, 55 formation energies moved by 0.13 eV, and 39 levels by 0.12 (root mean squares; both about 9% of that gap). Those of charged added O, of two holes and of two trapped electrons moved by up to 0.5. At the same structures, 16 r²SCAN levels differed in VASP by 0.04 eV, and 47 formation energies by 0.08 (root mean squares; 3 and 6% of that gap).", "lab_check": "No energy or level of this defect in an amorphous film was compared with a measurement, so those and their trends with composition are unchecked. In crystals, the enthalpies of making Zn(OH)₂, GaOOH and In(OH)₃ from their metals' oxides and water vapour were compared with measured ones, at 298 K and with r²SCAN's harmonic modes. HSE06's were 20% off (0.14 eV for each H₂O; a root mean square), within our bar of 0.2 eV, DD-PBE0's 19%, HISS's 18% and r²SCAN's 6%. HSE06's changes between metals were off by 97% of the measured changes (0.2 eV), which misses our bar of 50%, mostly as it binds GaOOH's water too weakly. The other hybrids' were about as far off, and r²SCAN's by 25%.", "cell": {"atoms": "Ga36 Zn36 O90", "side_Å": 12.71, "film's_density_g/cm³": 5.17}, "site": "cell 3, site 139, an O that was chosen beside its cell's widest void", "cell's_gap_eV": {"r²SCAN": 1.62, "HSE06": 2.84, "DD-PBE0": 4.11, "HISS": 3.76, "HSE06, relaxed": 2.87}, "charges": [{"charge": "0", "starting_structures": "165", "it_is": "two hydroxyls", "its_anions": [{"atom": "O", "its_metals_(and_how_many_O_each_has)": "Zn at 2.10 Å (4 O), Zn at 2.16 Å (4 O), Ga at 2.16 Å (5 O)", "Bader_charge_e": -1.29}, {"atom": "O", "its_metals_(and_how_many_O_each_has)": "Ga at 1.88 Å (5 O), Zn at 2.17 Å (4 O), Zn at 2.44 Å (6 O)", "Bader_charge_e": -1.29}], "hydrogen": [{"nearest_O_Å": 0.984, "next_O_Å": 1.94, "between_those_O_Å": 2.89, "nearest_O's_metals": "Ga at 1.88 Å (5 O), Zn at 2.17 Å (4 O), Zn at 2.44 Å (6 O)", "other_H_Å": 2.771, "Bader_charge_e": 0.61}, {"nearest_O_Å": 0.971, "next_O_Å": 1.87, "between_those_O_Å": 2.8, "nearest_O's_metals": "Zn at 2.10 Å (4 O), Zn at 2.16 Å (4 O), Ga at 2.16 Å (5 O)", "other_H_Å": 2.771, "Bader_charge_e": 0.56}], "from_the_chosen_site_Å": 3.91, "film's_change": {"furthest_move": "O by 0.93 Å", "move_over_0.5_Å": "2 O and 1 Zn", "bonds_broken": "1 Zn–O"}, "atoms_within_3.5_Å_xyz": "O -0.11 0.29 1.35; O 0.11 -0.29 -1.35; H 0.54 -0.42 1.21; Ga 0.20 1.38 -0.50; H -0.80 -0.64 -1.21; Zn -1.96 -0.78 1.13; Zn 1.89 -1.34 -0.71; O 1.99 1.42 -0.16; O -1.25 2.38 -0.07; O -2.66 -0.79 -0.66; O 2.12 -1.40 1.29; O -1.02 -2.46 1.23; Zn 2.68 0.49 1.56; O -0.04 2.32 -2.28; Zn 0.60 -2.43 2.21; Ga -1.98 2.29 1.61; Zn 0.24 0.98 3.31", "its_own_atoms'_wavenumbers_cm⁻¹": [3568, 3383, 1033, 960, 841, 774, 534, 380, 343, 313, 266, 229], "formation_energy_eV": {"r²SCAN": -1.2, "HSE06": -0.86, "DD-PBE0": -0.92, "HISS": -0.95, "HSE06, relaxed": -0.86}, "to_add_for_a_free_energy_eV": {"against": "0.01 bar of H₂O", "100 °C": 0.84}, "lowest_form_of_the_other_sort": {"it_is": "a whole molecule", "its_anions": [{"atom": "O", "its_metals_(and_how_many_O_each_has)": "Zn at 2.06 Å (4 O)", "Bader_charge_e": -1.27}], "hydrogen": [{"nearest_O_Å": 0.995, "next_O_Å": 1.6, "between_those_O_Å": 2.57, "nearest_O's_metals": "Zn at 2.06 Å (4 O)", "other_H_Å": 1.58, "Bader_charge_e": 0.64}, {"nearest_O_Å": 0.978, "next_O_Å": 1.78, "between_those_O_Å": 2.75, "nearest_O's_metals": "Zn at 2.06 Å (4 O)", "other_H_Å": 1.58, "Bader_charge_e": 0.62}], "from_the_chosen_site_Å": 2.66, "film's_change": {"furthest_move": "Zn by 0.56 Å", "move_over_0.5_Å": "1 Zn", "bonds_broken": "1 Zn–O"}, "atoms_within_3.5_Å_xyz": "O 0.00 0.00 0.00; H -0.27 0.82 0.45; H 0.93 0.15 -0.33; Zn -0.40 -1.81 0.88; O 2.46 -0.10 -0.74; O -0.49 2.42 1.21; O -2.28 -1.42 0.63; O 0.34 -2.75 -0.80; O -0.73 2.19 -1.86; Zn 2.03 -1.88 -1.18; O 1.84 0.95 2.39; O 0.18 -1.83 2.70; O -1.94 -0.71 -2.58; Ga -2.71 -1.64 -1.10; Zn 3.15 0.24 1.20; Zn 0.52 -0.11 3.38; Ga -2.09 1.15 -2.49", "its_own_atoms'_wavenumbers_cm⁻¹": [3454, 3087, 1680, 892, 776, 682, 371, 272, 172], "formation_energy_eV": {"r²SCAN": -0.76, "HSE06": -0.48, "DD-PBE0": -0.53, "HISS": -0.63, "HSE06, relaxed": -0.48}, "to_add_for_a_free_energy_eV": {"against": "0.01 bar of H₂O", "100 °C": 0.85}}}], "two_hydroxyls_over_the_whole_molecule_eV": {"r²SCAN": -0.44, "HSE06": -0.38, "DD-PBE0": -0.39, "HISS": -0.32, "HSE06, relaxed": -0.38}, "note_on_the_runs": "A run of rough relaxations has up to four, with the time of all and the steps of the longest.", "run_times": ["rough r²SCAN relaxations of a search, in our DFT code, 45 runs (162 to 165 atoms): 67 to 2,767 s each on 4 vCPUs (AMD EPYC, Intel Xeon).", "relaxations with a learned potential, and not DFT (165 atoms): 6 s on one shared H100.", "r²SCAN relaxation and single point, in our DFT code, 3 runs (162 to 165 atoms): 425 to 596 s each on 8 vCPUs (Intel Xeon).", "single points in HSE06, DD-PBE0, HISS, with the search for lower states, in our DFT code, 3 runs (162 to 165 atoms): 40 to 95 s each on one H100.", "HSE06 relaxation and single point, in our DFT code, 3 runs (162 to 165 atoms): 20 to 35 s each on one H100.", "r²SCAN force constants by finite differences, in our DFT code, 3 runs (162 to 165 atoms): 673 to 727 s each on 8 vCPUs (AMD EPYC, Intel Xeon).", "the molecule H₂O in each method, with its modes, in our DFT code (3 atoms): 168 s on 8 vCPUs (AMD EPYC).", "single points in r²SCAN, HSE06, DD-PBE0, HISS, with the search for lower states, in our DFT code (162 atoms): 125 s on one H100.", "single points in HSE06, with the search for lower states, in our DFT code (162 atoms): 37 s on one H100."]}